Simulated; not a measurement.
{"formula": "Na2Mn2Se3", "space_group": "C2/c", "property": "electric field gradients and quadrupole couplings", "method": {"name": "r²SCAN", "program": "dft", "known_error": "In our tests on 74 crystals, none a known magnet or with a U, 83 quadrupole couplings lay typically 10% from the measured ones, but small ones can be far off, and in four salts with nearly degenerate d orbitals Fe's Mössbauer splittings were mostly 1.6 to 3 times too large."}, "notes": ["The gradients are for atoms at rest. Vzz is the tensor's principal value of largest size. A coupling is the size of eQVzz/h, for the isotope's tabulated quadrupole moment Q (Stone, IAEA, INDC(NDS)-0833, 2021). A site's number counts its element's sites in the structure's order.", "The gradients are those of the magnetic state, whose order, uneven filling of the orbitals or slight distortion can give a site a gradient or an asymmetry that the structure's symmetry forbids. Where it makes a site's atoms differ, the largest is given. An NQR line leaves out the hyperfine field of that order, which would split it.", "The remaining notes are on the crystal's structure and ground state.", "A non-collinear magnetic order, of which none was calculated, may be lower.", "r²SCAN can choose the wrong magnetic order, or give one to a crystal that really has none."], "caution": "Some of these results are doubtful; see the notes after them.", "values": {"sites": {"Na1": {"Vzz_1e21_V_per_m2": -0.25, "asymmetry": 0.91, "Vzz_axis": "at 46° to its shortest bond (to Se)", "isotope": "23Na", "quadrupole_coupling_size_MHz": 0.623, "highest_NQR_line_MHz": 0.351}, "Na2": {"Vzz_1e21_V_per_m2": 0.074, "asymmetry": 0.26, "Vzz_axis": "along b", "isotope": "23Na", "quadrupole_coupling_size_MHz": 0.185, "highest_NQR_line_MHz": 0.094}, "Na3": {"Vzz_1e21_V_per_m2": -0.77, "asymmetry": 0.28, "Vzz_axis": "towards a neighbouring Se", "isotope": "23Na", "quadrupole_coupling_size_MHz": 1.94, "highest_NQR_line_MHz": 0.98}, "Mn1": {"Vzz_1e21_V_per_m2": -1.79, "asymmetry": 0.87, "isotope": "55Mn", "quadrupole_coupling_size_MHz": 14.2, "highest_NQR_line_MHz": 3.85}, "Mn2": {"Vzz_1e21_V_per_m2": -2.21, "asymmetry": 0.5, "isotope": "55Mn", "quadrupole_coupling_size_MHz": 17.6, "highest_NQR_line_MHz": 5.05}, "Se1": {"Vzz_1e21_V_per_m2": -7.38, "asymmetry": 0.18}, "Se2": {"Vzz_1e21_V_per_m2": -6.3, "asymmetry": 0.59}, "Se3": {"Vzz_1e21_V_per_m2": -4.68, "asymmetry": 0.33}}}, "structure": {"cell": {"a": 15.432, "b": 13.788, "c": 7.181, "beta": 117.39}, "sites": [["Na", "4e", 0, 0.068, 0.25], ["Na", "4e", 0, 0.7819, 0.25], ["Na", "8f", 0.1062, 0.416, 0.6443], ["Mn", "8f", 0.1883, 0.2392, 0.2658], ["Mn", "8f", 0.2124, 0.0782, 0.7935], ["Se", "8f", 0.1099, 0.3842, 0.0486], ["Se", "8f", 0.1322, 0.2193, 0.5466], ["Se", "8f", 0.1499, 0.0757, 0.0703]], "relaxed_in": "r²SCAN", "starting_structure": "a calculated one from the Materials Project"}, "ground_state": {"method": "r²SCAN", "program": "dft", "energy_above_hull_meV_per_atom": 0, "magnetic_order": "antiferromagnetic"}, "notes_on_the_results": {"notes": ["Where the asymmetry is near 1, Vzz's sign and axis say little.", "The remaining notes are on the crystal's structure and ground state.", "Without a U, the gap in r²SCAN of a compound with moments on an open d shell can be several times too narrow."]}, "run_times": {"this_property": ["r²SCAN single point with electric field gradients (56 atoms, 48 k-points, spin-polarised): 7.6 min on 16 vCPUs (AMD EPYC)."]}}